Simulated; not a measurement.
{"formula": "In2ZrF11", "space_group": "Ibam", "property": "electric field gradients and quadrupole couplings", "method": {"name": "r²SCAN", "program": "dft", "known_error": "In our tests on 74 crystals, none a known magnet or with a U, 83 quadrupole couplings lay typically 10% from the measured ones, but small ones can be far off, and in four salts with nearly degenerate d orbitals Fe's Mössbauer splittings were mostly 1.6 to 3 times too large."}, "notes": ["The gradients are for atoms at rest. Vzz is the tensor's principal value of largest size. A coupling is the size of eQVzz/h, for the isotope's tabulated quadrupole moment Q (Stone, IAEA, INDC(NDS)-0833, 2021). A site's number counts its element's sites in the structure's order.", "Spin–orbit coupling is left out, which can move the gradients at and beside In. In our tests it moved some heavy elements' by next to nothing, and Bi's in Bi₂Se₃ by over half.", "The gradients are those of the magnetic state, whose order, uneven filling of the orbitals or slight distortion can give a site a gradient or an asymmetry that the structure's symmetry forbids. Where it makes a site's atoms differ, the largest is given. An NQR line leaves out the hyperfine field of that order, which would split it.", "The remaining notes are on the crystal's structure and ground state.", "Where the moments lie on non-metals, the gap in r²SCAN can be far narrower than a hybrid functional's.", "r²SCAN can choose the wrong magnetic order, or give one to a crystal that really has none."], "caution": "The crystal's structure or ground state is in some doubt; see the notes after the results.", "structure": {"cell": {"a": 7.8, "b": 9.807, "c": 10.315}, "sites": [["In", "8j", 0.1659, 0.3049, 0], ["Zr", "4a", 0, 0, 0.25], ["F", "4d", 0.5, 0, 0], ["F", "8j", 0.1066, 0.6899, 0], ["F", "16k", 0.0978, 0.1665, 0.1453], ["F", "16k", 0.2089, 0.0734, 0.364]], "relaxed_in": "r²SCAN", "starting_structure": "a calculated one from the Alexandria database"}, "values": {"sites": {"In": {"Vzz_1e21_V_per_m2": -6.18, "asymmetry": 0.77, "Vzz_axis": "at 43° to its shortest bond (to F)", "isotope": "115In", "quadrupole_coupling_size_MHz": 115, "highest_NQR_line_MHz": 18.3}, "Zr": {"Vzz_1e21_V_per_m2": 6.98, "asymmetry": 0.62, "isotope": "91Zr", "quadrupole_coupling_size_MHz": 29.7, "highest_NQR_line_MHz": 8.37}, "F1": {"Vzz_1e21_V_per_m2": 27.8, "asymmetry": 0.43}, "F2": {"Vzz_1e21_V_per_m2": 13.2, "asymmetry": 0.78}, "F3": {"Vzz_1e21_V_per_m2": 12.6, "asymmetry": 0.23}, "F4": {"Vzz_1e21_V_per_m2": 12.7, "asymmetry": 0.2}}}, "ground_state": {"method": "r²SCAN", "program": "dft", "energy_above_hull_meV_per_atom": 81, "magnetic_order": "ferromagnetic", "kind_of_order_is_decided_in_this_method": false}, "notes_on_the_results": {"notes": ["By Löwdin's projections, In's p orbital along the axis of Vzz holds 0.34 electrons, and the two across it 0.30 each on average. These counts move charge from anions to cations, so they compare only between sites with like neighbours, and to about 0.03 electron. In our tests an imbalance of under 0.2 electron followed the gradient poorly.", "The remaining notes are on the crystal's structure and ground state.", "The magnetic order is undecided, since the lowest states are too close to rank with confidence."]}, "run_times": {"this_property": ["r²SCAN single point with electric field gradients (28 atoms, 96 k-points, spin-polarised): 28 s on 16 vCPUs (AMD EPYC).", "r²SCAN single point (28 atoms, 96 k-points, spin-polarised): 39 s on 16 vCPUs (AMD EPYC).", "Together these used 18 vCPU-minutes."]}}